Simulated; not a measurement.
{"formula": "CrAl", "space_group": "P4/nmm", "property": "optical response and colour of a metal", "method": {"name": "r²SCAN", "program": "dft", "known_error": "In our tests on 21 metals, its reflectance near 633 nm missed the measured one by 4 percentage points in the median, but by 19 to 28 in copper, TiN and AuAl₂, and in an earlier test by 38 in VN."}, "notes": ["The spectrum is that of independent particles, without local fields or spin–orbit coupling. The free electrons' damping isn't calculated, but taken as 0.1 eV. The transitions between bands are smeared by 0.1 eV, and their lifetimes, which would smooth peaks and dips, are left out.", "A reflectance is a flat surface's at normal incidence, and the colour is that of its mirror reflection in daylight. They and ε are means over polarisations. The film is free-standing and has that mean ε, and the sunlight is AM1.5G. The sphere is far smaller than the wavelength, and a value for a range is a mean over photon energy. The dip is the lowest clear local minimum from 390 to 750 nm, and its place is only rough.", "These are the figures of the magnetic order that is given, and can change much with that order. The plasma energy and colour can be far off if the moments are false.", "The lowest plasmon is taken as the first energy at which ε₁ rises through zero with an ε₂ under 2, or under 5 if that zero is sharp. The strongest peak of energy loss can lie far higher. Over 8 eV ε₁ often grazes zero, so the plasmon can be many eV wide, and another zero could have counted. Its energy hasn't been tested against measurement.", "The remaining notes are on the crystal's structure and ground state.", "r²SCAN puts the magnetic metals Cr, Fe and Co too low in energy beside many of their compounds, so one that has been made can seem unstable, most of all where that element is among its competing phases.", "r²SCAN can give a metal moments that are too large, or that the real one lacks, and can choose the wrong order."], "structure": {"origin_choice": 2, "cell": {"a": 3.034, "c": 5.914}, "sites": [["Cr", "2c", 0.25, 0.25, 0.1121], ["Al", "2c", 0.25, 0.25, 0.6392]], "relaxed_in": "r²SCAN", "starting_structure": "a calculated one from the Alexandria database"}, "values": {"unscreened_plasma_energy_of_free_electrons_eV": 3.03, "least_unscreened_plasma_energy_over_polarisations_eV": 2.78, "polarisation_of_plasmon_and_onset": "across c", "lowest_plasmon_eV": 18.83, "interband_onset_eV": null, "reflectance_percent": {"450 nm": 54, "550 nm": 52, "633 nm": 52, "650 nm": 54}, "permittivity_at_633_nm": {"ε1": 11, "ε2": 25}, "dip_in_reflectance": {"wavelength_nm": 600, "reflectance_percent": 50}, "interband_ε2": {"0.5 eV": 4.8, "0.75 eV": 7.1, "1 eV": 10, "1.25 eV": 22, "1.5 eV": 24, "2 eV": 23, "3 eV": 24, "5 eV": 10}, "colour_CIELAB": {"L*": 77, "a*": 0, "b*": -2, "C*": 3}, "sunlight_absorbed_by_an_opaque_piece_percent": 48, "daylight_through_a_10_nm_film_percent": 17, "width_of_hyperbolic_range_eV": 0.0, "absorption_of_a_small_sphere_in_water_um2_per_um3": {"400 to 700 nm": 7.8, "700 to 1350 nm": 2.2}, "mean_interband_ε2_from_800_to_2500_nm": 14}, "ground_state": {"method": "r²SCAN", "program": "dft", "energy_above_hull_meV_per_atom": 138, "magnetic_order": "antiferromagnetic"}, "notes_on_the_results": {"notes": ["The free electrons' plasma energy is 3.03 eV (3.2 across c and 2.8 along c). The plasmon is given for light polarised across c, where the crystal conducts best. That polarisation's ε₁ first rises through zero at 0.53 eV, but with an ε₂ of 14 that is too damped to count as a plasmon. The lowest zero that is sharp, or has little loss, is the plasmon at 18.83 eV.", "Up to 8 eV, the mean ε₂ of the transitions between bands has local peaks of 31 at 1.8 eV, 28 at 2.6 eV and 30 at 3.3 eV. For light polarised across c, the ε₂ of the transitions between bands is already over 1 at 0.3 eV, the lowest energy that is looked at, so no onset is given. A clear window, in which it stays under 1 just above the plasmon, is looked for only where the plasmon lies under 5 eV.", "At 633 nm, depending on the polarisation, it reflects 53% across c and 51% along c, a contrast of 3 points by the unrounded values.", "The absorption of a small sphere of it in water has no strong, clear peak between 0.5 and 5 eV, but rises to 48 μm² per μm³ by 5 eV. The sphere's plasmon needs ε₁ near −3.5 and a small ε₂.", "From 0.47 eV to 0.53 eV, ε₁ is negative for one polarisation and positive for another. But to count as hyperbolic it has to be larger in size than ε₂ in both, and no such range is 0.05 eV wide. Within that stretch it comes nearest at 0.49 eV, where ε is −5.1 + 15i across c and 3.2 + 7.2i along c.", "The remaining notes are on the crystal's structure and ground state.", "The crystal lies 138 meV per atom above another structure of this formula, one built by analogy with a form of MnAl, in space group Pm-3m."]}, "run_times": {"this_property": ["r²SCAN single point with independent-particle optics (4 atoms, 3,872 k-points, 968-point k-mesh for the optics, 46 bands, k·p interpolation between the k-points, spin-polarised): 80 s on 4 vCPUs (AMD EPYC)."]}}